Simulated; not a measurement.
{"formula": "Na2Tm2US6", "space_group": "C2/m", "property": "magnetic ground state among collinear orders", "method": {"name": "r²SCAN", "program": "our DFT code", "known_error": "On compounds of Ce, Yb and the actinides in our tests, it told rightly whether a magnet has a net moment or is an antiferromagnet in 29 of 41, and gave moments to 30 of 43 that have no magnetic order."}, "notes": ["The moments are spins alone, and a site's is that within a sphere whose radius is about 0.4 of its atom's shortest bond.", "Tm is calculated as trivalent, with its 4f electrons held in the core, so their moment and levels are left out. Its PAW file is pslibrary's, regenerated with an added f projector that was set by agreement with VASP.", "A partly filled 5f shell has several states in r²SCAN, and a calculation can end in one that is up to 0.1 eV per atom above the lowest, with another gap and another ranking of the magnetic orders.", "The moments on uranium are the spins alone, without the orbital moment, which opposes the spin and is usually as large or larger. The real moments on uranium, and their order, may be quite different, or they may vanish.", "r²SCAN puts the filled 5f levels of uranium too high and the empty ones too low, so the real gap may be much wider than r²SCAN's."], "caution": "Some of these results are doubtful; see the notes after them.", "structure": {"cell": {"a": 6.829, "b": 11.879, "c": 7.018, "beta": 108.89}, "sites": [["Na", "4g", 0, 0.1685, 0], ["Tm", "4h", 0, 0.3337, 0.5], ["U", "2c", 0, 0, 0.5], ["S", "4i", 0.2579, 0, 0.2797], ["S", "8j", 0.2383, 0.1695, 0.7205]], "relaxed_in": "r²SCAN", "starting_structure": "a calculated one from the Alexandria database"}, "values": {"magnetic_order_without_4f_moments": "antiferromagnetic", "kind_of_order_is_decided_in_this_method": false, "net_moment_without_4f_moments_μB_per_formula_unit": 0.0, "site_moments_without_4f_moments_μB": {"U": [1.9, -1.9]}, "list_of_orders_from_another_structure_or_filling": [{"order": "parallel spins", "energy_meV_per_magnetic_atom": 0}, {"order": "the ground state's order (spins opposed in 2/3 of the U–U pairs at 6.83 Å and none at 7.03 Å)", "energy_meV_per_magnetic_atom": 0.1}, {"order": "spins opposed in 2/3 of the U–U pairs at 6.83 Å and all at 7.03 Å", "energy_meV_per_magnetic_atom": 0.2}, {"order": "spins opposed in none of the U–U pairs at 6.83 Å and all at 7.03 Å", "energy_meV_per_magnetic_atom": 0.2}]}, "ground_state": {"method": "r²SCAN", "program": "our DFT code", "energy_above_hull_meV_per_atom": 25}, "notes_on_the_results": {"notes": ["By their coarse meshes of k-points, the list's energies can be several meV off.", "The runs in the list of orders had another structure, spin state or filling of the orbitals than the ground state, so their energies don't measure the coupling of its spins.", "The magnetic order is undecided, since the lowest states are too close to rank with confidence. One of them has a net moment of 2.0 μB per formula unit, and the values are for another. Spins are opposed in all of the U–U pairs at 6.83 Å and in half at 6.85 Å. The spins form alternating (110) layers, 5.7 Å apart.", "This is the lowest state found from seven collinear starts. The list's distances and energies, per U, are from rougher runs with fewer k-points, on the structure to which parallel spins first relaxed. With the two compared states relaxed and with the full k-points, this state lies 0.5 meV per U below parallel spins. The gap depends on the order: in r²SCAN and on the same k-points, another state, with a net moment of 2.0 μB per formula unit, has a gap that is 0.11 eV narrower. In the rougher runs, an opposed order at +0.2 meV per U has a gap in r²SCAN that is 0.18 eV wider than parallel spins'. The list leaves out the state without moments, which lies at +1010.", "Parallel spins gain 57 meV per U by a distortion that changes the crystal's symmetry, to which an opposed order led, and the comparison allows for that. Much of that gain may come from another filling of the f orbitals, and not from the atoms' moves.", "In its magnetic order, a distortion strains the crystal by up to 0.3%, which is averaged out in the structure that is given.", "It has no run with spin–orbit coupling, since our DFT code can't add it with our PAW files that hold 4f electrons in the core, and we didn't run VASP with it on such a magnet."]}}